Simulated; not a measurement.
{"formula": "Sr2Rh3IrSn4", "space_group": "P-4m2", "property": "electric field gradients and quadrupole couplings", "method": {"name": "r²SCAN", "program": "dft", "known_error": "These runs use's own PAW data, which differ from the ground state's."}, "notes": ["The gradients are for atoms at rest. Vzz is the tensor's principal value of largest size. A coupling is the size of eQVzz/h, for the isotope's tabulated quadrupole moment Q (Stone, IAEA, INDC(NDS)-0833, 2021). A site's number counts its element's sites in the structure's order.", "Spin–orbit coupling is left out, which can move the gradients at and beside Ir and Sn. In our tests it moved some heavy elements' by next to nothing, and Bi's in Bi₂Se₃ by over half."], "caution": "Some of these results are doubtful; see the notes after them.", "values": {"sites": {"Sr": {"Vzz_1e21_V_per_m2": 1.34, "asymmetry": 0.51, "isotope": "87Sr", "quadrupole_coupling_size_MHz": 9.88, "highest_NQR_line_MHz": 1.61}, "Rh1": {"Vzz_1e21_V_per_m2": 0.55, "asymmetry": 0.0}, "Rh2": {"Vzz_1e21_V_per_m2": -2.72, "asymmetry": 0.08}, "Ir": {"Vzz_1e21_V_per_m2": 7.17, "asymmetry": 0.0, "Vzz_axis": "along c", "isotope": "191Ir", "quadrupole_coupling_size_MHz": 142, "highest_NQR_line_MHz": 70.8}, "Sn1": {"Vzz_1e21_V_per_m2": -10.3, "asymmetry": 0.0}, "Sn2": {"Vzz_1e21_V_per_m2": -9.38, "asymmetry": 0.0}, "Sn3": {"Vzz_1e21_V_per_m2": -6.89, "asymmetry": 0.63}}}, "structure": {"cell": {"a": 4.52, "c": 10.843}, "sites": [["Sr", "2g", 0, 0.5, 0.2437], ["Rh", "1a", 0, 0, 0], ["Rh", "2g", 0, 0.5, 0.6295], ["Ir", "1b", 0.5, 0.5, 0], ["Sn", "1c", 0.5, 0.5, 0.5], ["Sn", "1d", 0, 0, 0.5], ["Sn", "2g", 0, 0.5, 0.8737]], "relaxed_in": "r²SCAN", "starting_structure": "a calculated one from the Alexandria database"}, "ground_state": {"method": "r²SCAN", "program": "dft", "energy_above_hull_meV_per_atom": 12, "magnetic_order": "none"}, "notes_on_the_results": {"notes": ["By Löwdin's projections in the DFT code, Ir's d orbitals hold 8.20 electrons, and dxy + dx²−y² − (dxz + dyz)/2 − dz² is −0.19, with z along the axis of Vzz. These counts move charge from anions to cations, so they compare only between sites with like neighbours, and to about 0.03 electron. A positive imbalance makes Vzz more positive, but uneven p orbitals, which aren't counted, often outweigh it.", "The gradient at Ir is less sure than the known error says.", "At Sr, Rh1, Rh2, Sn1, Sn2 and Sn3, a coarser mesh of k-points may change the gradient by up to a quarter, or by 0.04 × 10²¹ V/m² where it is small."]}, "run_times": {"this_property": ["r²SCAN single point with electric field gradients (10 atoms, 1,800 k-points): 91 s on 4 vCPUs (Intel Xeon).", "r²SCAN single point with electric field gradients on a coarser k-mesh as a check (10 atoms, 784 k-points): 2.1 min on 4 vCPUs (Intel Xeon).", "r²SCAN single point (10 atoms, 384 k-points): 42 s on 4 vCPUs (AMD EPYC).", "Together these used 17 vCPU-minutes."]}}